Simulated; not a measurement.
{"material": "Ge/Zn₀.₆₂₅Mg₀.₃₇₅S₀.₆₈₇₅Se₀.₃₁₂₅ on GaAs(110)", "family": "junctions between semiconductors of different families", "design": {"substrate": "GaAs", "face": "110", "first": "Ge", "second": "Zn0.625Mg0.375S0.6875Se0.3125"}, "junction": "Ge/Zn₀.₆₂₅Mg₀.₃₇₅S₀.₆₈₇₅Se₀.₃₁₂₅ on GaAs(110)", "substrate": "GaAs", "face": "110", "method": "VASP. Each layer is strained to the substrate's lattice and relaxed in r²SCAN+rVV10. Its band edges are HSE06's, plus the shift that spin–orbit coupling gives the valence edge in r²SCAN. A superlattice of the two, relaxed in r²SCAN, lines them up. An alloy's conduction edge is the centre of its lowest unfolded valley. Its valence edge comes from the centre of its cell's three top levels, split again by the standard three-band formula, with its parents' calculated splitting under this strain and the cell's own strength of spin–orbit coupling.", "check_against_measurements": {"summary": "Against 14 measured junctions between families, the barrier for holes missed by 0.38 eV on average and by up to 0.75. Ten have germanium or its tin alloy as one side, six of them from one laboratory, and all ten steps came out too large in size. Only two join a III–V to a II–VI, and both came out about 0.2 eV too small. The other two, with silicon and copper chloride, came out 0.6 eV too small, and silicon-rich layers were left out of these rules after that was seen. Ten were measured on (001), where the offset depends on the interface's make-up, and all were calculated on (110). Barriers for electrons missed by 0.34 on average, their changes were no better than predicting none, and the gaps weren't scored.", "properties": {"barrier for holes": {"bar": "missed, with values 0.38 eV off on average against a bar of 0.34, though its error in a change is 0.17 where predicting no change has 0.49", "least_change_taken_as_resolved": "0.65 eV"}}, "failed": {"barrier for electrons": "an error in a change of 0.34 eV, against a bar of 0.17 and 0.33 for predicting no change"}}, "limits": "The atoms are at rest and the interfaces abrupt. Each layer is taken as coherent and uniform, whether or not it could be grown so. This method's gaps are mostly too small, by up to about 0.3 eV in cubic III–V compounds, 0.5 in cubic II–VI ones and 0.9 in ZnO, so it can close a narrow gap that is really open. Real interfaces between families mix and dope each other, which is left out. Against the centre of the top levels in cells of 256 atoms, in r²SCAN without spin–orbit coupling, an alloy's valence edge was mostly within 0.04 eV, but up to 0.12 too low in alloys of very unlike anions, whose highest, partly localised level lay up to 0.18 above it. The small cell also mixes the valleys, so the conduction edge can lie 0.3 eV above the cell's lowest level, and is then uncertain by about 0.1.", "definition": "A barrier is the step in energy that a carrier meets in passing from the first layer into the second, as the mean of the superlattice's two interfaces. For electrons it is the second layer's conduction edge less the first's, and for holes the first layer's valence edge less the second's.", "barriers_eV": {"HSE06": {"electrons": 0.099, "holes": 2.193}, "HSE06 with spin–orbit coupling": {"electrons": 0.099, "holes": 2.251}}, "alignment_as_calculated": "of type I, with both carriers in the first layer, though its smaller barrier is near enough to zero for the method's error to change the type", "first_layer": {"material": "Ge", "cell": "four atoms", "unstrained_a_by_Vegards_law_A": 5.65, "mean_strain_in_plane_percent": 0.02, "strain_along_growth_axis_percent": 0.04, "mean_tensile_stress_in_plane_GPa": -0.0, "mean_bond_lengths_A": {"Ge–Ge": 2.447}, "band_gap_eV": {"HSE06": 0.806, "HSE06 with spin–orbit coupling": 0.711}, "HSE06_valleys_above_conduction_edge_eV": {"L": [0.0, 0.0, -0.0, -0.0], "Γ": [0.08], "Δ": [0.24, 0.24, 0.24], "X": [0.44, 0.44, 0.44]}, "r2SCAN_splitting_of_top_two_valence_bands_eV": 0.002, "structure_before_relaxing": {"cell_A": [[3.996, 0.0, 0.0], [0.0, 5.651, 0.0], [0.0, 0.0, 3.995]], "symbols": ["Ge", "Ge", "Ge", "Ge"], "positions_A": [[0.0, 0.0, 0.999], [0.0, 1.413, 2.996], [1.998, 2.826, 2.996], [1.998, 4.238, 0.999]]}, "structure_after_relaxing": {"cell_A": [[3.996, 0.0, 0.0], [0.0, 5.651, 0.0], [0.0, 0.0, 3.997]], "symbols": ["Ge", "Ge", "Ge", "Ge"], "positions_A": [[0.0, 0.0, 0.999], [-0.0, 1.413, 2.998], [1.998, 2.826, 2.998], [1.998, 4.238, 0.999]]}}, "second_layer": {"material": "Zn0.625Mg0.375S0.6875Se0.3125", "cell": "one special quasirandom structure of 32 atoms", "unstrained_a_by_Vegards_law_A": 5.562, "mean_strain_in_plane_percent": 1.6, "strain_along_growth_axis_percent": -1.26, "mean_tensile_stress_in_plane_GPa": 1.9, "mean_bond_lengths_A": {"Mg–S": 2.45, "Mg–Se": 2.546, "Zn–S": 2.368, "Zn–Se": 2.45}, "band_gap_eV": {"HSE06": 3.099, "HSE06 with spin–orbit coupling": 3.061}, "HSE06_valleys_above_conduction_edge_eV": {"Γ": [0.0], "X": [1.03, 1.02, 0.99], "Δ": [1.18, 1.18, 1.15], "L": [1.31, 1.31, 1.49, 1.49]}, "splitting_of_top_two_valence_bands_from_its_parents_under_this_strain_eV": 0.121, "small_cells_own_highest_level_above_the_valence_edge_eV": 0.044, "structure_before_relaxing": {"cell_A": [[7.992, 0.0, 0.0], [0.0, 11.302, 0.0], [0.0, 0.0, 7.791]], "symbols": ["Mg", "S", "Zn", "S", "Zn", "S", "Zn", "S", "Zn", "Se", "Zn", "S", "Zn", "Se", "Zn", "S", "Mg", "S", "Zn", "Se", "Mg", "S", "Zn", "S", "Mg", "Se", "Mg", "S", "Zn", "S", "Mg", "Se"], "positions_A": [[0.0, 0.0, 0.974], [0.0, 1.413, 2.922], [1.998, 2.826, 2.922], [1.998, 4.238, 0.974], [0.0, 0.0, 4.87], [0.0, 1.413, 6.817], [1.998, 2.826, 6.817], [1.998, 4.238, 4.87], [0.0, 5.651, 0.974], [0.0, 7.064, 2.922], [1.998, 8.476, 2.922], [1.998, 9.889, 0.974], [0.0, 5.651, 4.87], [0.0, 7.064, 6.817], [1.998, 8.476, 6.817], [1.998, 9.889, 4.87], [3.996, 0.0, 0.974], [3.996, 1.413, 2.922], [5.994, 2.826, 2.922], [5.994, 4.238, 0.974], [3.996, 0.0, 4.87], [3.996, 1.413, 6.817], [5.994, 2.826, 6.817], [5.994, 4.238, 4.87], [3.996, 5.651, 0.974], [3.996, 7.064, 2.922], [5.994, 8.476, 2.922], [5.994, 9.889, 0.974], [3.996, 5.651, 4.87], [3.996, 7.064, 6.817], [5.994, 8.476, 6.817], [5.994, 9.889, 4.87]]}, "structure_after_relaxing": {"cell_A": [[7.992, 0.0, 0.0], [0.0, 11.302, 0.0], [0.0, 0.0, 7.767]], "symbols": ["Mg", "S", "Zn", "S", "Zn", "S", "Zn", "S", "Zn", "Se", "Zn", "S", "Zn", "Se", "Zn", "S", "Mg", "S", "Zn", "Se", "Mg", "S", "Zn", "S", "Mg", "Se", "Mg", "S", "Zn", "S", "Mg", "Se"], "positions_A": [[0.046, 0.035, 0.97], [0.034, 1.483, 2.978], [1.984, 2.834, 2.938], [1.935, 4.114, 0.966], [0.086, 0.088, 4.871], [0.034, 1.488, 6.743], [1.978, 2.828, 6.772], [2.012, 4.198, 4.861], [0.088, 5.527, 0.966], [0.063, 6.989, 2.918], [1.972, 8.538, 2.934], [2.025, 9.849, 0.954], [0.028, 5.487, 4.856], [0.07, 6.992, 6.787], [2.03, 8.484, 6.765], [1.937, 9.91, 4.862], [3.993, 0.058, 0.97], [3.977, 1.556, 2.909], [6.019, 2.785, 2.994], [6.042, 4.168, 0.965], [3.891, 0.106, 4.854], [3.975, 1.557, 6.798], [6.022, 2.776, 6.715], [5.989, 4.228, 4.861], [3.884, 5.568, 0.898], [3.923, 7.05, 2.959], [6.001, 8.503, 2.892], [6.003, 9.969, 0.964], [3.971, 5.551, 4.894], [3.914, 7.046, 6.725], [5.939, 8.427, 6.848], [6.037, 10.037, 4.888]]}}, "superlattice_before_relaxing": {"cell_A": [[7.992, 0.0, 0.0], [0.0, 11.302, 0.0], [0.0, 0.0, 31.522]], "symbols": ["Ge", "Ge", "Ge", "Ge", "Ge", "Ge", "Ge", "Ge", "Ge", "Ge", "Ge", "Ge", "Ge", "Ge", "Ge", "Ge", "Ge", "Ge", "Ge", "Ge", "Ge", "Ge", "Ge", "Ge", "Ge", "Ge", "Ge", "Ge", "Ge", "Ge", "Ge", "Ge", "Ge", "Ge", "Ge", "Ge", "Ge", "Ge", "Ge", "Ge", "Ge", "Ge", "Ge", "Ge", "Ge", "Ge", "Ge", "Ge", "Ge", "Ge", "Ge", "Ge", "Ge", "Ge", "Ge", "Ge", "Ge", "Ge", "Ge", "Ge", "Ge", "Ge", "Ge", "Ge", "Mg", "S", "Zn", "S", "Zn", "S", "Zn", "S", "Zn", "Se", "Zn", "S", "Zn", "Se", "Zn", "S", "Mg", "S", "Zn", "Se", "Mg", "S", "Zn", "S", "Mg", "Se", "Mg", "S", "Zn", "S", "Mg", "Se", "Mg", "S", "Zn", "S", "Zn", "S", "Zn", "S", "Zn", "Se", "Zn", "S", "Zn", "Se", "Zn", "S", "Mg", "S", "Zn", "Se", "Mg", "S", "Zn", "S", "Mg", "Se", "Mg", "S", "Zn", "S", "Mg", "Se"], "positions_A": [[0.0, 0.0, 0.999], [0.0, 1.413, 2.998], [1.998, 2.826, 2.998], [1.998, 4.238, 0.999], [0.0, 0.0, 4.996], [0.0, 1.413, 6.994], [1.998, 2.826, 6.994], [1.998, 4.238, 4.996], [0.0, 0.0, 8.993], [0.0, 1.413, 10.991], [1.998, 2.826, 10.991], [1.998, 4.238, 8.993], [0.0, 0.0, 12.99], [0.0, 1.413, 14.988], [1.998, 2.826, 14.988], [1.998, 4.238, 12.99], [0.0, 5.651, 0.999], [0.0, 7.064, 2.998], [1.998, 8.477, 2.998], [1.998, 9.889, 0.999], [0.0, 5.651, 4.996], [0.0, 7.064, 6.994], [1.998, 8.477, 6.994], [1.998, 9.889, 4.996], [0.0, 5.651, 8.993], [0.0, 7.064, 10.991], [1.998, 8.477, 10.991], [1.998, 9.889, 8.993], [0.0, 5.651, 12.99], [0.0, 7.064, 14.988], [1.998, 8.477, 14.988], [1.998, 9.889, 12.99], [3.996, 0.0, 0.999], [3.996, 1.413, 2.998], [5.994, 2.826, 2.998], [5.994, 4.238, 0.999], [3.996, 0.0, 4.996], [3.996, 1.413, 6.994], [5.994, 2.826, 6.994], [5.994, 4.238, 4.996], [3.996, 0.0, 8.993], [3.996, 1.413, 10.991], [5.994, 2.826, 10.991], [5.994, 4.238, 8.993], [3.996, 0.0, 12.99], [3.996, 1.413, 14.988], [5.994, 2.826, 14.988], [5.994, 4.238, 12.99], [3.996, 5.651, 0.999], [3.996, 7.064, 2.998], [5.994, 8.477, 2.998], [5.994, 9.889, 0.999], [3.996, 5.651, 4.996], [3.996, 7.064, 6.994], [5.994, 8.477, 6.994], [5.994, 9.889, 4.996], [3.996, 5.651, 8.993], [3.996, 7.064, 10.991], [5.994, 8.477, 10.991], [5.994, 9.889, 8.993], [3.996, 5.651, 12.99], [3.996, 7.064, 14.988], [5.994, 8.477, 14.988], [5.994, 9.889, 12.99], [0.046, 0.035, 16.957], [0.034, 1.483, 18.965], [1.984, 2.834, 18.925], [1.935, 4.114, 16.954], [0.086, 0.088, 20.859], [0.034, 1.488, 22.73], [1.978, 2.828, 22.759], [2.012, 4.198, 20.849], [0.088, 5.527, 16.953], [0.063, 6.989, 18.905], [1.972, 8.538, 18.921], [2.025, 9.849, 16.941], [0.028, 5.487, 20.843], [0.07, 6.992, 22.774], [2.03, 8.484, 22.752], [1.937, 9.91, 20.85], [3.993, 0.058, 16.957], [3.977, 1.556, 18.896], [6.019, 2.785, 18.981], [6.042, 4.168, 16.952], [3.891, 0.106, 20.841], [3.975, 1.557, 22.785], [6.022, 2.776, 22.702], [5.989, 4.228, 20.849], [3.884, 5.568, 16.885], [3.923, 7.05, 18.947], [6.001, 8.503, 18.879], [6.003, 9.969, 16.951], [3.971, 5.551, 20.881], [3.914, 7.046, 22.712], [5.939, 8.427, 22.835], [6.037, 10.037, 20.876], [0.046, 0.035, 24.724], [0.034, 1.483, 26.732], [1.984, 2.834, 26.692], [1.935, 4.114, 24.721], [0.086, 0.088, 28.626], [0.034, 1.488, 30.497], [1.978, 2.828, 30.526], [2.012, 4.198, 28.616], [0.088, 5.527, 24.72], [0.063, 6.989, 26.672], [1.972, 8.538, 26.688], [2.025, 9.849, 24.708], [0.028, 5.487, 28.61], [0.07, 6.992, 30.542], [2.03, 8.484, 30.519], [1.937, 9.91, 28.617], [3.993, 0.058, 24.724], [3.977, 1.556, 26.663], [6.019, 2.785, 26.748], [6.042, 4.168, 24.719], [3.891, 0.106, 28.608], [3.975, 1.557, 30.552], [6.022, 2.776, 30.469], [5.989, 4.228, 28.616], [3.884, 5.568, 24.652], [3.923, 7.05, 26.714], [6.001, 8.503, 26.646], [6.003, 9.969, 24.718], [3.971, 5.551, 28.648], [3.914, 7.046, 30.479], [5.939, 8.427, 30.602], [6.037, 10.037, 28.643]]}, "superlattice_after_relaxing": {"cell_A": [[7.992, 0.0, 0.0], [0.0, 11.302, 0.0], [0.0, 0.0, 31.522]], "symbols": ["Ge", "Ge", "Ge", "Ge", "Ge", "Ge", "Ge", "Ge", "Ge", "Ge", "Ge", "Ge", "Ge", "Ge", "Ge", "Ge", "Ge", "Ge", "Ge", "Ge", "Ge", "Ge", "Ge", "Ge", "Ge", "Ge", "Ge", "Ge", "Ge", "Ge", "Ge", "Ge", "Ge", "Ge", "Ge", "Ge", "Ge", "Ge", "Ge", "Ge", "Ge", "Ge", "Ge", "Ge", "Ge", "Ge", "Ge", "Ge", "Ge", "Ge", "Ge", "Ge", "Ge", "Ge", "Ge", "Ge", "Ge", "Ge", "Ge", "Ge", "Ge", "Ge", "Ge", "Ge", "Mg", "S", "Zn", "S", "Zn", "S", "Zn", "S", "Zn", "Se", "Zn", "S", "Zn", "Se", "Zn", "S", "Mg", "S", "Zn", "Se", "Mg", "S", "Zn", "S", "Mg", "Se", "Mg", "S", "Zn", "S", "Mg", "Se", "Mg", "S", "Zn", "S", "Zn", "S", "Zn", "S", "Zn", "Se", "Zn", "S", "Zn", "Se", "Zn", "S", "Mg", "S", "Zn", "Se", "Mg", "S", "Zn", "S", "Mg", "Se", "Mg", "S", "Zn", "S", "Mg", "Se"], "positions_A": [[0.001, 0.076, 1.025], [0.004, 1.615, 2.951], [1.999, 3.026, 3.025], [1.989, 4.281, 0.948], [0.001, 0.189, 4.95], [0.007, 1.613, 6.946], [2.002, 3.031, 6.995], [1.998, 4.447, 5.003], [0.007, 0.208, 8.949], [0.006, 1.617, 10.946], [2.008, 3.024, 11.004], [2.005, 4.435, 8.998], [0.008, 0.218, 12.942], [0.01, 1.465, 15.027], [1.987, 2.879, 14.854], [2.009, 4.478, 12.99], [0.005, 5.684, 1.122], [-0.007, 7.295, 2.971], [2.002, 8.697, 2.962], [2.018, 9.977, 0.874], [0.0, 5.861, 4.966], [0.004, 7.263, 6.971], [2.002, 8.676, 6.988], [2.0, 10.079, 4.983], [0.006, 5.846, 8.962], [0.003, 7.269, 10.947], [2.006, 8.672, 10.993], [2.004, 10.094, 8.989], [0.007, 5.877, 12.944], [0.021, 7.128, 15.037], [2.013, 8.548, 14.902], [2.001, 10.111, 12.991], [4.002, 0.106, 1.075], [3.992, 1.622, 2.996], [5.991, 3.029, 2.996], [5.995, 4.299, 0.915], [4.0, 0.185, 4.976], [3.998, 1.616, 6.961], [5.999, 3.026, 6.985], [6.0, 4.438, 4.989], [4.0, 0.207, 8.958], [4.004, 1.607, 10.958], [5.997, 3.029, 10.99], [5.998, 4.436, 8.985], [4.001, 0.218, 12.963], [3.987, 1.489, 15.039], [6.004, 2.85, 14.83], [5.997, 4.469, 12.984], [3.979, 5.697, 1.057], [4.005, 7.286, 2.943], [5.993, 8.726, 2.981], [5.981, 9.984, 0.889], [4.002, 5.854, 4.944], [4.001, 7.264, 6.952], [5.999, 8.674, 7.003], [5.997, 10.078, 5.009], [4.001, 5.849, 8.947], [4.004, 7.264, 10.938], [5.997, 8.679, 10.983], [5.999, 10.099, 8.989], [4.004, 5.895, 12.954], [4.004, 7.141, 15.053], [6.005, 8.53, 14.865], [6.006, 10.107, 12.978], [0.023, -0.135, 17.062], [0.026, 1.313, 19.046], [1.972, 2.657, 18.933], [1.908, 4.014, 16.968], [0.082, -0.102, 20.913], [0.022, 1.294, 22.779], [1.973, 2.632, 22.781], [2.007, 4.006, 20.874], [0.088, 5.542, 16.844], [0.074, 6.781, 18.966], [1.968, 8.313, 19.001], [1.999, 9.684, 17.049], [0.023, 5.292, 20.895], [0.057, 6.817, 22.805], [2.024, 8.301, 22.776], [1.943, 9.737, 20.884], [3.982, -0.136, 17.042], [3.972, 1.387, 18.958], [6.017, 2.6, 19.014], [6.074, 4.066, 17.011], [3.899, -0.074, 20.889], [3.971, 1.363, 22.829], [6.014, 2.587, 22.734], [5.981, 4.039, 20.883], [3.9, 5.427, 16.98], [3.928, 6.86, 19.06], [6.02, 8.252, 18.842], [6.0, 9.749, 16.914], [3.965, 5.358, 20.974], [3.911, 6.868, 22.781], [5.932, 8.256, 22.785], [6.033, 9.844, 20.806], [0.017, -0.162, 24.755], [0.023, 1.299, 26.747], [1.978, 2.64, 26.669], [1.94, 3.942, 24.72], [0.083, -0.092, 28.646], [0.016, 1.349, 30.529], [1.977, 2.763, 30.61], [2.006, 3.988, 28.578], [0.084, 5.344, 24.746], [0.066, 6.809, 26.695], [1.973, 8.362, 26.668], [2.006, 9.675, 24.706], [0.027, 5.263, 28.605], [0.078, 6.882, 30.478], [2.051, 8.437, 30.528], [1.942, 9.761, 28.548], [3.973, -0.131, 24.761], [3.97, 1.364, 26.696], [6.008, 2.592, 26.743], [6.036, 3.992, 24.732], [3.895, -0.066, 28.655], [3.987, 1.413, 30.617], [6.017, 2.756, 30.59], [5.984, 4.033, 28.59], [3.89, 5.396, 24.714], [3.928, 6.879, 26.772], [6.011, 8.315, 26.586], [5.979, 9.781, 24.671], [3.963, 5.318, 28.672], [3.893, 6.85, 30.496], [5.909, 8.262, 30.493], [6.031, 9.875, 28.552]]}, "run_times": ["r²SCAN+rVV10 relaxation of a strained layer in VASP, 2 runs (4 to 32 atoms): 121 to 3,100 s each on 16 vCPUs (AMD EPYC, Intel Xeon).", "r²SCAN and HSE06 levels of a strained layer in VASP, 2 runs (4 to 32 atoms): 413 to 1,468 s each on 16 vCPUs (AMD EPYC).", "r²SCAN levels of a strained layer, without and with spin–orbit coupling, in VASP, 2 runs (4 to 32 atoms): 45 to 530 s each on 16 vCPUs (AMD EPYC).", "r²SCAN relaxation of the superlattice in VASP (128 atoms): 3,418 s on 60 vCPUs (Intel Xeon)."]}